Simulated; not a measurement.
{"formula": "La2YMg", "space_group": "P4mm", "property": "magnetic ground state among collinear orders", "method": {"name": "r²SCAN", "program": "dft", "known_error": "On metals with no moment on V to Ni or in an f shell in our tests, it told rightly whether a magnet has a net moment or is an antiferromagnet in 4 of 7, gave moments to 7 of 18 that have no magnetic order, and made weak magnets' moments several times too large. Its competing phases and elements may have used any of our builds. Put on one zero, their energies agreed within 0.13 meV per atom in nine of ten, but about one magnetic run in fifty ended in another state."}, "notes": ["The moments are spins alone, and a site's is that within a sphere whose radius is about 0.4 of its atom's shortest bond.", "A label such as La1 counts that element's sites, in the structure's order.", "r²SCAN can give a metal moments that are too large, or that the real one lacks, and can choose the wrong order."], "caution": "Some of these results are doubtful; see the notes after them.", "structure": {"cell": {"a": 3.812, "c": 9.227}, "sites": [["La", "1a", 0, 0, 0], ["La", "1b", 0.5, 0.5, 0.2812], ["Y", "1a", 0, 0, 0.5522], ["Mg", "1b", 0.5, 0.5, 0.7609]], "relaxed_in": "r²SCAN", "starting_structure": "a calculated one from the Alexandria database"}, "values": {"magnetic_order": "antiferromagnetic", "kind_of_order_is_decided_in_this_method": true, "net_moment_μB_per_formula_unit": 0.0, "site_moments_μB": {"La1": [0.26, -0.26], "Y": [0.28, -0.28], "Mg": [0.07, -0.07]}, "list_of_orders": [{"order": "the ground state's order (spins opposed in none of the La1–La1 pairs at 3.81 Å, none of the La1–Y pairs at 4.13 Å and all at 5.09 Å)", "energy_meV_per_magnetic_atom": -5.3}, {"order": "spins opposed in none of the La1–La1 pairs at 3.81 Å, all of the La1–Y pairs at 4.13 Å and all at 5.09 Å", "energy_meV_per_magnetic_atom": 0}, {"order": "spins opposed in half of the La1–La1 pairs at 3.81 Å, none of the La1–Y pairs at 4.13 Å and none at 5.09 Å (0.2 μB on La)", "energy_meV_per_magnetic_atom": 15.4}]}, "ground_state": {"method": "r²SCAN", "program": "dft", "energy_above_hull_meV_per_atom": 16}, "notes_on_the_results": {"notes": ["By their coarse meshes of k-points, the list's energies can be several meV off.", "Spins are parallel out to 4.13 Å, and opposed in all of the La1–Y pairs at 5.09 Å and in none of the La1–La1 pairs at 5.39 Å. The spins form (001) layers 4.1 to 5.1 Å apart, two up and two down.", "This is the lowest state found from 13 collinear starts. The list's distances and energies, per magnetic atom, are from rougher runs with fewer k-points, on the structure relaxed from parallel spins. With the full k-points, and relaxed only where that promised a gain, this state lies 5.8 meV per magnetic atom below the state that parallel spins led to. Relaxing this order promised next to no gain, so its structure is the one to which the parallel start relaxed. Some spins of a parallel start turned over by themselves, so there is no relaxed parallel state to compare with. The list leaves out the state without moments, which lies at +46. The atoms that count as magnetic here are half of the La and all of the Y."]}}